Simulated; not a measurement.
{"formula": "ZrHSeBr", "space_group": "R3m", "property": "refractive index and optical absorption", "method": {"name": "r²SCAN+rVV10 by independent particles, moved to HSE06's gap, without excitons, local fields, phonons or spin–orbit coupling", "program": "dft", "known_error": "In our tests on 54 crystals with direct gaps over 1.2 eV, it missed the refractive index measured below the gap by 3% on average, while Abbe numbers were about a quarter too high, and absorption near the edge was often only half the measured."}, "notes": ["Local fields would lower the index and the absorption most for light polarised perpendicular to its layers. In our tests on four layered semiconductors, that index less the one within the layers was 0.2 to 0.6 too high, so a large birefringence may be half the real one, and a small one many times too small or of the wrong sign.", "The onsets share the error of HSE06's gap. In our tests on 150 semiconductors to which it gave 1 to 4 eV, HSE06 missed the measured gap by 0.3 eV on average, and was up to about 1 eV too narrow in ionic ones.", "Coordinates of k are in the reciprocal axes of the conventional cell.", "The remaining notes are on the crystal's structure and ground state.", "The gap in r²SCAN+rVV10 is typically 20 to 30% too narrow, by our tests."], "caution": "Some of these results are doubtful; see the notes after them.", "values": {"refractive_index_at_long_wavelengths": 2.72, "electronic_permittivity": 7.4, "refractive_index_at_589_nm": 2.99, "refractive_index_at_589_nm_by_polarisation": {"across c": 3.1, "along c": 2.73}, "birefringence_at_long_wavelengths": 0.238, "birefringence_at_589_nm": 0.37, "abbe_number": null, "onset_of_direct_absorption_at_1_per_μm_eV": 2.72, "onset_above_band_gap_eV": 0.26, "onset_of_direct_absorption_at_10_per_μm_eV": 2.77, "direct_absorption_at_589_nm_per_μm": 0, "efficiency_of_an_ideal_solar_cell_0.5_μm_thick_by_direct_absorption_percent": 7.5}, "structure": {"cell": {"a": 3.594, "c": 20.467}, "sites": [["Zr", "3a", 0, 0, 0], ["H", "3a", 0, 0, 0.3373], ["Se", "3a", 0, 0, 0.5824], ["Br", "3a", 0, 0, 0.7605]], "relaxed_in": "r²SCAN+rVV10", "starting_structure": "a calculated one from the Alexandria database"}, "ground_state": {"method": "r²SCAN+rVV10", "program": "dft", "energy_above_hull_meV_per_atom": 0, "magnetic_order": "none"}, "notes_on_the_results": {"notes": ["Every transition is moved up by 0.50 eV, which makes the least direct gap 2.72 eV, as in HSE06. The band gap in HSE06 is 2.46 eV, and without phonons nothing is absorbed between the two.", "The transition across r²SCAN+rVV10's least direct gap, at a point near k = (0.14, 0.01, 0.34), is allowed: its Kane energy 2|p|²/m is 1.23 eV, as a mean over polarisations (1.4 across c and 0.98 along c).", "Up to 10 eV, the mean ε₂, smoothed by 0.1 eV, has peaks of 5.0 at 2.9 eV, 13 at 5.8 eV and 4.7 at 8.8 eV.", "The mean index rises by 0.3462 from 656 to 486 nm, for an Abbe number of 5.7, which doesn't count, since the crystal absorbs at or near those wavelengths.", "Sunlight (AM1.5G) offers 6.7 mA/cm² above the band gap of 2.46 eV, of which a film 500 nm thick on a mirror, with no reflection at its front, absorbs 3.8 by direct transitions. With only the radiative loss of a perfect absorber with that gap, a film's efficiency would be 7.5%.", "Spin–orbit coupling, which is left out, narrows the least direct gap by 0.13 eV, and may move the onsets by as much."]}, "run_times": {"this_property": ["HSE06 single point with band energies (4 atoms, 196 k-points, bands at 4 k-points): 18 s on 16 vCPUs (AMD EPYC).", "r²SCAN+rVV10 single point with independent-particle optics (4 atoms, 256 k-points, 39 bands, k·p interpolation between the k-points): 16 s on 4 vCPUs (Intel Xeon).", "r²SCAN+rVV10 single point with independent-particle optics (4 atoms, 256 k-points, 1 k-point for the optics, 13 empty bands): 10 s on 4 vCPUs (Intel Xeon).", "Together these used 6.5 vCPU-minutes."]}}